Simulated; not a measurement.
{"material": "amorphous In₅₈Sn₃₁Si₆W₅ oxide", "family": "amorphous oxide semiconductors", "design": {"base": "In", "second": "Si", "second_percent": 6, "third": "Sn", "third_percent": 31, "fourth": "W", "fourth_percent": 5}, "nominal_atomic_percent": {"In": 21.01, "O": 63.77, "Si": 2.17, "Sn": 11.23, "W": 1.81}, "method": "The learned potential PET-MAD-S 1.6 cooled 6 melts of about 100 atoms (starting temperature 3400 to 3900 K) at 74 to 85 K/ps, with its pressure corrected to DFT's, to 45% of their starting temperature, and then to 300 K in a few ps. r²SCAN+rVV10 then relaxed each glass's atoms and volume at 0 K. Springs kept the hot anions from pairing. So fast a quench leaves more disorder than a real glass has, and the composition may really crystallise or unmix. VASP then calculated the cells in r²SCAN+rVV10 at one k-point, without spin. A cell counts as relaxed if no force is over 0.15 eV/Å. A learned potential proposes how the ions follow a strain or a field, and directions in which it slides are pinned. That can leave one cell's modulus a fifth too high. The moduli are Voigt's averages, an upper bound. Neighbours are counted within 1.32 times the cation's usual distance to its three nearest anions, and their means are over the cations. The mean bond length averages each kind of bond's median. The formation energy is from the elements' crystals and molecules, whose runs had their own cutoff and k-meshes, with no correction. The electrons' responses are plain r²SCAN's. ε∞ is from our DFT code, by perturbation theory on a 3×3×3 mesh, with the cells as VASP had relaxed them. The ions' part of κ is VASP's, with Born charges from a finite field at one k-point. The spectrum is VASP's, of independent electrons on a 3×3×3 mesh, with the empty bands raised by HSE06's shift. Tauc's line is fitted where α is 30,000 to 200,000 per cm, and no gap is given where it ends well below the cells' lowest transitions. The index is at 633 nm, from our DFT code's ε∞, with that spectrum's dispersion.", "check_against_measurements": {"summary": "Against measurements on dense films and bulk glasses of oxides and oxynitrides, this method's mean error, and its root-mean-square error in a change, were: density 1% low and 5% (45 cases); Young's modulus 18% low and 21% (29 cases); index 1% high and 3% (34 cases); dielectric constant κ 3% low and 37% (76 cases); Tauc gap 13% low and 23% (31 cases, and 1 with no value). Over amorphous materials of all sorts, they were 1% high and 2% for 50 bond lengths, and 1% high and 13% for 53 coordination numbers. No formation energy or thermal conductivity was compared. Those cases had ε∞ from VASP's finite field at one k-point, so the index and κ with our DFT code's ε∞ haven't been compared with measurements.", "properties": {"density": {"bar": "met", "least_change_taken_as_resolved": "12%"}, "Young's modulus": {"bar": "missed, with an error in a change of 21% (23% among films), against a bar of 11% and 64% for predicting no change", "least_change_taken_as_resolved": "26%"}, "refractive index": {"bar": "missed, with an error in a change of 4.1% among films, against a bar of 3.5% and 19% for predicting no change", "least_change_taken_as_resolved": "7%"}, "dielectric constant κ": {"bar": "missed, with an error in a change of 37% (45% among films), against a bar of 15% and 90% for predicting no change", "least_change_taken_as_resolved": "57%"}, "mean bond length": {"bar": "missed, with an error in a change of 2.7% among films, against a bar of 2% and 22% for predicting no change", "least_change_taken_as_resolved": "4%"}, "mean coordination number": {"bar": "missed, with an error in a change of 13% (15% among films), against a bar of 10% and 69% for predicting no change", "least_change_taken_as_resolved": "17%"}}}, "density_g_per_cm3": {"mean": 6.614, "standard_error": 0.061, "cells": 6}, "youngs_modulus_gpa": {"mean": 112.554, "standard_error": 4.625, "cells": 6}, "refractive_index": {"mean": 2.122, "standard_error": 0.016, "cells": 4}, "static_dielectric_constant": {"mean": 16.752, "standard_error": 0.986, "cells": 4}, "tauc_gap_ev": {"mean": 2.684, "standard_error": 0.075, "cells": 4}, "mean_coordination": {"mean": 5.65, "standard_error": 0.013, "cells": 6}, "mean_bond_length_angstrom": {"mean": 2.093, "standard_error": 0.003, "cells": 6}, "formation_energy_ev_per_atom": {"mean": -1.888, "standard_error": 0.006, "cells": 6}, "reuss_lower_bound_on_youngs_modulus_gpa": 104.533, "neighbours": {"In": {"O": {"number": 5.754, "median_distance_angstrom": 2.162}}, "O": {"In": {"number": 1.898, "median_distance_angstrom": 2.162}, "Si": {"number": 0.136, "median_distance_angstrom": 1.639}, "Sn": {"number": 1.008, "median_distance_angstrom": 2.057}, "W": {"number": 0.168, "median_distance_angstrom": 1.897}}, "Si": {"O": {"number": 4.0, "median_distance_angstrom": 1.639}}, "Sn": {"O": {"number": 5.746, "median_distance_angstrom": 2.057}}, "W": {"O": {"number": 5.818, "median_distance_angstrom": 1.897}}}, "spectrum": {"note": "Near and below the gap it includes the defect states that so fast a quench leaves.", "photon_energy_ev": [1.7, 2.2, 2.7, 3.2, 3.7, 4.2, 4.7, 5.2, 5.7], "epsilon_2": [0.0, 0.0, 0.039, 0.244, 0.639, 0.922, 1.448, 1.898, 2.337]}, "notes_on_the_results": {"remarks": ["HSE06's highest filled and lowest empty levels at Γ, which may be a defect's, lie 2.39, 2.46, 2.63, 2.65 eV apart in the cells. It puts the six levels on each side of the gap 1.09 eV further apart, on average, than r²SCAN does.", "Tauc's line is fitted to the cells' mean r²SCAN spectrum of independent electrons, raised by that much, where α is 30,000 to 200,000 cm⁻¹. α first reaches 10,000 cm⁻¹ at 3.10 eV and 100,000 cm⁻¹ at 4.35 eV.", "The cells' own indices are 2.099, 2.156, 2.140, 2.091, and those cells' mean density is 6.657 g/cm³."]}, "run_times": ["r²SCAN response to a field in our DFT code, 4 runs (97 to 104 atoms): 27 to 38 s each on one H100."]}